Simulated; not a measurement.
{"step": "iPr-dad* → CH3CH(CH3)NCHCNCH(CH3)CH3* + H*", "abbreviations": {"iPr-dad": "1,4-diisopropyl-1,4-diazabutadiene, C8H16N2"}, "face": "CoSi₂(111)", "about": "Part of a network of reactions for the thermal atomic layer deposition of CoSi2 on itself. The slab was cut from the crystal at rev-vdW-DF2's lattice (a = 5.349 Å), and is 10.7 Å thick, with its lowest 50% of atoms held and Si outermost. In rev-vdW-DF2 it had the lowest surface energy of 18 endings of 9 low-index faces that aren't polar, each in its smallest cell, at chemical potentials midway between those of the film's equilibria with its two neighbouring solids. In rev-vdW-DF2's tests of this slab with Cl, CO and an adatom, a finer k-mesh than the energies' moved an energy of adsorption by up to 0.02 eV (1.6%), a wider cell (where the site was the same) by 0.01 eV (1.2%), and more held layers by 0.09 eV (7.5%), where the percentages are of those energies' mean size.", "method": "Plane-wave PAW DFT in our DFT code. rev-vdW-DF2 made the structures and vibrations, from starts that learned potentials proposed, and r²SCAN+rVV10, optB88-vdW and RPBE are single points on those structures. optB88-vdW is close kin to rev-vdW-DF2, so their agreement shows little, and RPBE has no dispersion, so it binds large fragments too weakly. A star marks what is adsorbed. Each fragment is alone in its cell on a clean face, where a film that grows is crowded and rough. Energies are electronic, with no zero-point energy unless they say so. The slab is Co48Si96, with its lowest 72 atoms held, in a cell of 1.49 nm² by 27.5 Å, with a dipole correction. Its k-mesh is 2×2 shifted for structures and 3×3 shifted for energies, which are extrapolated from a Gaussian smearing of 0.2 eV. Each energy had a search for lower electronic states. rev-vdW-DF2's also tested for a magnet, and the other methods have spin only where it found one. Wavenumbers are with the slab held still, so by the reduced mass the stretch of a bond to one of its atoms is too low, by up to about half where that atom is much the lighter. Reactants and products are each at their lowest found, and apart, from runs that aren't among those timed here. Free molecules and solids were relaxed in rev-vdW-DF2 too, in cells and meshes of their own, and each method has one cutoff for them and the slab. Atoms count as bonded within 1.22 times the sum of their covalent radii plus 0.1 Å, and hollows of different stacking aren't told apart.", "search": "The learned potential PET-MAD began 18 scans and 40 guesses with the bonds half made, and refined the lowest, which it also tried at 24 other places. Another learned potential climbed from 32 copies of the lowest tops. DFT tried 3 of the lowest paths, and a lower one may exist. Moves between sites and conformers are taken to be faster than the step. One calculator jumped between all these structures, which is the likely cause of any warning on its trajectory's energy.", "known_errors": ["Against 15 barriers of small molecules on Ru, Rh, Ir and NiAl, derived from measurements (three are those of functionals that match molecular beams, one of them RPBE), the mean absolute error was 0.41 eV (46% of the mean size) in rev-vdW-DF2, 0.50 (55%) in r²SCAN+rVV10, 0.35 (39%) in optB88-vdW and 0.16 (18%) in RPBE. On average rev-vdW-DF2 put the 7 from the gas 0.56 eV (77%) too low, the 5 splittings on the surface 0.29 eV (31%) too low and the 3 recombinations 0.28 eV (22%) too high. In rev-vdW-DF2, 29 differences between them of over 0.2 eV (0.87 on average) were 58% off, and 86% had the right sign. So rev-vdW-DF2 missed our pass mark (0.2 eV and 25%, with differences under 50% off and 85% right in sign). RPBE met it. Trends between faces are barely tested. No measured case had a halogen, a precursor or a large ligand, or was on Mo or a silicide.", "A random 162 steps were searched again on PET-MAD alone, about three times as hard and from another seed. In rev-vdW-DF2 its top was over 0.1 eV lower (about 14% of a typical barrier) in 24, and that much higher in 11. Only 10 of the lower ones were converged saddles that lead to the products, and those were at most 0.5 eV lower.", "As a test of the program alone, VASP made r²SCAN+rVV10 single points on the same structures for 1099 steps of smaller fragments without spin. Its barriers differed from our DFT code's by a mean 0.004 eV (0.6% of their mean size), and by at most 0.03."], "outcome": "The top is a saddle that was converged on DFT's forces, with a negative curvature along its mode. DFT relaxations from its two sides gave the structures before and after it. Those could stop at 0.05 eV/Å, so either may be a shelf and no true minimum.", "top_above_the_reactants_eV": {"rev-vdW-DF2": 0.59, "r²SCAN+rVV10": 0.65, "optB88-vdW": 0.62, "RPBE": 0.21, "range": "0.44 eV, 85% of their mean size (0.06 eV without RPBE)"}, "top_above_the_free_molecule_eV": {"rev-vdW-DF2": -1.96, "r²SCAN+rVV10": -2.41, "optB88-vdW": -1.93, "RPBE": -0.05, "range": "2.36 eV, 149% of their mean size (0.48 eV without RPBE)", "signs": "agree"}, "reaction_energy_eV": {"rev-vdW-DF2": -0.13, "r²SCAN+rVV10": -0.17, "optB88-vdW": -0.1, "RPBE": -0.49, "range": "0.39 eV, 175% of their mean size (0.07 eV without RPBE)", "signs": "agree"}, "rates": {"about": "By transition-state theory, at kT/h over the highest in free energy of the top and the two sides, with no tunnelling, diffusion or count of equivalent paths. Where two fragments meet, a constant is per site, and is to be multiplied by both coverages. The adsorbate's atoms vibrate harmonically on a rigid slab, with imaginary modes and those under 50 cm⁻¹ raised to that, which understates the entropy of what is loosely bound.", "°C": [200, 300, 400], "forward": {"rev-vdW-DF2_zero_point_change_to_the_top_eV": -0.19, "rev-vdW-DF2_prefactor_over_the_top_at_300_°C_per_s": "6.8e+13", "log10_rate_constant_per_s": {"rev-vdW-DF2": [9.5, 10.3, 10.9], "r²SCAN+rVV10": [8.8, 9.7, 10.4], "optB88-vdW": [9.1, 10.0, 10.6], "RPBE": [13.0, 13.1, 13.1], "range": [4.2, 3.4, 2.7], "range_without_RPBE": [0.7, 0.6, 0.5]}}, "backward": {"rev-vdW-DF2_zero_point_change_to_the_top_eV": -0.04, "rev-vdW-DF2_prefactor_over_the_top_at_300_°C_per_s": "9.9e+12", "log10_rate_constant_per_s": {"rev-vdW-DF2": [5.7, 7.0, 7.9], "r²SCAN+rVV10": [4.6, 6.1, 7.2], "optB88-vdW": [5.6, 7.0, 7.9], "RPBE": [5.4, 6.7, 7.5], "range": [1.1, 0.9, 0.7], "range_without_RPBE": [1.1, 0.9, 0.7]}}, "from_the_gas": {"about": "Of an ideal gas that is trapped at every collision, and then either leaves or takes this step, on 15 sites a nm².", "collisions_per_site_and_s_at_10_Pa": [6800.0, 6200.0, 5700.0], "log10_chance_per_collision": {"rev-vdW-DF2": [0.0, 0.0, 0.0], "r²SCAN+rVV10": [0.0, 0.0, 0.0], "optB88-vdW": [0.0, 0.0, 0.0], "RPBE": [-5.7, -5.9, -6.0], "range": [5.7, 5.9, 6.0], "range_without_RPBE": [0.0, 0.0, 0.0]}}}, "in_rev-vdW-DF2": {"apart": {"iPr-dad*": "N to 1 Co and 1 Si (×2)", "CH3CH(CH3)NCHCNCH(CH3)CH3*": "N to 1 Si (×2); C to 1 Co and 1 Si", "H*": "H to 1 Co and 1 Si"}, "along_the_path": {"before": {"eV_against_the_top_on_the_structures_mesh": -0.34, "parting_C12–H13_Å": 1.12, "bonded": "N to 1 Si (×2); C to 1 Co"}, "top": {"eV_against_the_top_on_the_structures_mesh": 0.0, "parting_C12–H13_Å": 1.57, "bonded": "N to 1 Si (×2); C to 1 Co and 1 Si; H to 1 Co and 1 Si"}, "after": {"eV_against_the_top_on_the_structures_mesh": -0.02, "parting_C12–H13_Å": 1.86, "bonded": "N to 1 Si (×2); C to 1 Co and 1 Si; H to 1 Co and 1 Si"}}, "at_the_top": {"bonds_to_the_slab_Å": {"N11–Si(s)": [1.78], "C12–Co(s)": [1.99], "C12–Si(s)": [2.35], "H13–Co(s)": [1.6], "H13–Si(s)": [1.83], "N16–Si(s)": [1.81]}, "own_bonds_Å": {"C1–C5": 1.53, "C5–C7": 1.52, "C5–N11": 1.47, "N11–C12": 1.36, "C12–C14": 1.4, "C14–N16": 1.34, "N16–C17": 1.48, "C17–C19": 1.53, "C17–C23": 1.53}, "bader_charge_e": -1.39, "bader_charges_e": {"C1": 0.02, "C5": 0.36, "C7": 0.02, "N11": -1.41, "C12": 0.25, "C14": 0.48, "N16": -1.39, "C17": 0.34, "C19": 0.02, "C23": 0.02}, "work_function_eV": {"clean": 5.15, "with_it": 4.06}, "d_band_centre_of_the_bonded_atoms_when_clean_eV": -1.25, "largest_move_of_a_slab_atom_Å": 0.34, "wavenumbers_cm-1": "533i 36 51 63 79 102 116 123 151 184 222 232 236 254 262 270 323 389 406 432 453 473 502 561 626 664 695 782 841 850 899 905 912 926 932 984 1085 1105 1108 1122 1150 1152 1166 1227 1287 1288 1323 1331 1345 1347 1363 1367 1401 1422 1425 1428 1430 1431 1442 1449 1449 1452 1466 2913 2925 2937 2939 2940 2944 3001 3004 3008 3011 3012 3016 3019 3020 3055", "structure_Å": "C1 0.00 0.00 3.44; H2 -0.23 0.81 2.74; H3 -0.82 -0.73 3.40; H4 0.05 0.42 4.46; C5 1.34 -0.65 3.07; H6 1.55 -1.45 3.80; C7 2.49 0.35 3.07; H8 2.57 0.82 4.06; H9 2.32 1.14 2.33; H10 3.44 -0.14 2.83; N11 1.22 -1.29 1.75; C12 1.03 -2.61 1.50; H13 -0.41 -2.97 1.00; C14 1.45 -3.65 2.35; H15 1.82 -3.46 3.36; N16 1.58 -4.88 1.84; C17 1.95 -6.04 2.67; H18 2.23 -6.83 1.95; C19 0.74 -6.52 3.47; H20 1.00 -7.43 4.03; H21 0.41 -5.75 4.18; H22 -0.10 -6.76 2.79; C23 3.17 -5.75 3.55; H24 2.93 -5.07 4.38; H25 3.99 -5.33 2.95; H26 3.52 -6.70 3.99; Si(s) 1.43 -0.81 0.05; Co(s) 0.42 -2.92 -0.36; Si(s) -1.95 -2.89 0.01; Si(s) 1.43 -4.94 0.03"}}, "notes": ["Whatever has over nine atoms other than H is in a wider cell than the rest. Each energy is taken against its own cell's clean slab.", "No barrier was sought between the gas and its adsorbed state."], "run_times": ["a search for a fragment's poses with the learned potential PET-MAD (170 atoms): 1,778 s on 16 vCPUs (AMD EPYC).", "a search for a step's saddles with the learned potential PET-MAD (170 atoms): 1,235 s on 16 vCPUs (AMD EPYC).", "rev-vdW-DF2 search for a saddle and its ends in our DFT code, with the learned potential PET-MAD choosing the steps (170 atoms): 1,325 s on 16 vCPUs (Intel Xeon).", "rev-vdW-DF2 relaxation of a slab in our DFT code (144 atoms): 66 s on 16 vCPUs (AMD EPYC).", "rev-vdW-DF2 single point on a slab in our DFT code, with a search for lower electronic states, 3 runs (144 to 170 atoms): 46 to 901 s each on 16 vCPUs (AMD EPYC).", "r²SCAN+rVV10 single point on a slab in our DFT code, with a search for lower electronic states, 2 runs (144 to 170 atoms): 308 to 345 s each on 16 vCPUs (AMD EPYC).", "optB88-vdW single point on a slab in our DFT code, with a search for lower electronic states, 2 runs (144 to 170 atoms): 96 to 118 s each on 16 vCPUs (AMD EPYC).", "RPBE single point on a slab in our DFT code, with a search for lower electronic states, 2 runs (144 to 170 atoms): 107 s each on 16 vCPUs (AMD EPYC).", "searches for saddles and their ends with a learned potential, and not DFT (170 atoms): 31 s on one shared H100.", "rev-vdW-DF2 force constants of an adsorbate by finite differences in our DFT code, 5 runs (170 atoms): 711 to 1,114 s each on 16 vCPUs (AMD EPYC)."]}